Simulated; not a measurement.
{"series": "The ions of LaCl₃₋ₙBrₙ, in the gas", "what_changes": "the number of Cl ligands that Br replaces, n", "about": "These values are gathered from the members' own records, and the series may have further members that aren't given here. A pair of members is compared in the methods that have both. The methods disagree on it if two put it in opposite orders, each by more than any stated margin, and it's otherwise too close to tell if one is within that margin. Signs are counted likewise. A percentage is null where the mean size is within the margin. Agreement between methods doesn't show that they're right.", "quantities": [{"quantity": "the vertical ionisation energy, in eV", "methods_and_checks": ["Single points in PySCF, in a triple-zeta basis with diffuse functions (quadruple zeta for CCSD(T)), on ωB97X-D3(BJ) structures, with a shared spin–orbit shift and, unless the value is vertical, zero-point energy. A member may never have been made. The check that follows covers only the members that are marked as within it. On 24 measured vertical ionisation energies of transition metals' compounds (d⁰ and d¹⁰ halides and oxides, metallocenes and two carbonyls), ωB97M-V is off by a mean of 0.22 eV (2.3%), which passes the limit of 5% that was set beforehand, as do its trends."], "members": [{"member": "LaCl3", "note": "It's within the check.", "ωB97M-V": 11.3, "PBE0-D3(BJ)": 10.7, "r²SCAN-D4": 10.38, "B2GP-PLYP-D3(BJ)": 11.04, "CCSD(T)": 11.32}, {"member": "LaCl2Br", "note": "It's within the check.", "ωB97M-V": 10.58, "PBE0-D3(BJ)": 10.31, "r²SCAN-D4": 10.05, "B2GP-PLYP-D3(BJ)": 10.58, "CCSD(T)": 10.64}, {"member": "LaBr3", "note": "It's within the check.", "ωB97M-V": 10.49, "PBE0-D3(BJ)": 9.96, "r²SCAN-D4": 9.69, "B2GP-PLYP-D3(BJ)": 10.43, "CCSD(T)": 10.52}], "agreement": {"margin": 0.05, "all methods": {"on_each_member's_sign": {"agree": 3, "disagree": 0}, "on_each_pair's_order": {"agree": 3, "disagree": 0}}, "PBE0-D3(BJ) against ωB97M-V": {"on_each_member's_sign": {"agree": 3, "disagree": 0}, "on_each_pair's_order": {"agree": 3, "disagree": 0}, "mean_difference": -0.467, "mean_absolute_difference_as_percent_of_the_mean_size": 4.3, "mean_absolute_difference_in_changes_between_members_as_percent_of_their_mean_size": 40.7}, "r²SCAN-D4 against ωB97M-V": {"on_each_member's_sign": {"agree": 3, "disagree": 0}, "on_each_pair's_order": {"agree": 3, "disagree": 0}, "mean_difference": -0.75, "mean_absolute_difference_as_percent_of_the_mean_size": 7.0, "mean_absolute_difference_in_changes_between_members_as_percent_of_their_mean_size": 48.1}, "B2GP-PLYP-D3(BJ) against ωB97M-V": {"on_each_member's_sign": {"agree": 3, "disagree": 0}, "on_each_pair's_order": {"agree": 3, "disagree": 0}, "mean_difference": -0.107, "mean_absolute_difference_as_percent_of_the_mean_size": 1.0, "mean_absolute_difference_in_changes_between_members_as_percent_of_their_mean_size": 32.1}, "CCSD(T) against ωB97M-V": {"on_each_member's_sign": {"agree": 3, "disagree": 0}, "on_each_pair's_order": {"agree": 3, "disagree": 0}, "mean_difference": 0.0367, "mean_absolute_difference_as_percent_of_the_mean_size": 0.3, "mean_absolute_difference_in_changes_between_members_as_percent_of_their_mean_size": 4.9}}}, {"quantity": "the adiabatic ionisation energy, in eV", "methods_and_checks": ["Single points in PySCF, in a triple-zeta basis with diffuse functions (quadruple zeta for CCSD(T)), on ωB97X-D3(BJ) structures, with a shared spin–orbit shift and, unless the value is vertical, zero-point energy. A member may never have been made. Each ion has the lowest form that any start reached. Other isomers weren't searched for, and may lie lower. The check that follows covers only the members that are marked as within it. On 23 measured adiabatic ionisation energies of transition metals' compounds (small oxides, carbonyls, Cp compounds and three monofluorides), ωB97M-V is off by a mean of 0.22 eV (2.9%), which passes the limit of 5% that was set beforehand, as do its trends."], "members": [{"member": "LaCl3", "ωB97M-V": 10.12, "PBE0-D3(BJ)": 9.94, "r²SCAN-D4": 9.87, "B2GP-PLYP-D3(BJ)": 10.11, "CCSD(T)": 10.2}, {"member": "LaCl2Br", "ωB97M-V": 9.74, "PBE0-D3(BJ)": 9.6, "r²SCAN-D4": 9.55, "B2GP-PLYP-D3(BJ)": 9.75, "CCSD(T)": 9.83}, {"member": "LaBr3", "ωB97M-V": 9.47, "PBE0-D3(BJ)": 9.31, "r²SCAN-D4": 9.28, "B2GP-PLYP-D3(BJ)": 9.44, "CCSD(T)": 9.55}], "agreement": {"margin": 0.05, "all methods": {"on_each_member's_sign": {"agree": 3, "disagree": 0}, "on_each_pair's_order": {"agree": 3, "disagree": 0}}, "PBE0-D3(BJ) against ωB97M-V": {"on_each_member's_sign": {"agree": 3, "disagree": 0}, "on_each_pair's_order": {"agree": 3, "disagree": 0}, "mean_difference": -0.16, "mean_absolute_difference_as_percent_of_the_mean_size": 1.6, "mean_absolute_difference_in_changes_between_members_as_percent_of_their_mean_size": 6.2}, "r²SCAN-D4 against ωB97M-V": {"on_each_member's_sign": {"agree": 3, "disagree": 0}, "on_each_pair's_order": {"agree": 3, "disagree": 0}, "mean_difference": -0.21, "mean_absolute_difference_as_percent_of_the_mean_size": 2.1, "mean_absolute_difference_in_changes_between_members_as_percent_of_their_mean_size": 9.2}, "B2GP-PLYP-D3(BJ) against ωB97M-V": {"on_each_member's_sign": {"agree": 3, "disagree": 0}, "on_each_pair's_order": {"agree": 3, "disagree": 0}, "mean_difference": -0.01, "mean_absolute_difference_as_percent_of_the_mean_size": 0.2, "mean_absolute_difference_in_changes_between_members_as_percent_of_their_mean_size": 6.2}, "CCSD(T) against ωB97M-V": {"on_each_member's_sign": {"agree": 3, "disagree": 0}, "on_each_pair's_order": {"agree": 3, "disagree": 0}, "mean_difference": 0.0833, "mean_absolute_difference_as_percent_of_the_mean_size": 0.9, "mean_absolute_difference_in_changes_between_members_as_percent_of_their_mean_size": 1.5}}}, {"quantity": "the adiabatic electron affinity, in eV", "methods_and_checks": ["Single points in PySCF, in a triple-zeta basis with diffuse functions (quadruple zeta for CCSD(T)), on ωB97X-D3(BJ) structures, with a shared spin–orbit shift and, unless the value is vertical, zero-point energy. A member may never have been made. Each ion has the lowest form that any start reached. Other isomers weren't searched for, and may lie lower. The check that follows covers only the members that are marked as within it. On 36 measured adiabatic electron affinities of transition metals' compounds (mostly oxides and carbonyls, with only two halides), ωB97M-V is off by a mean of 0.20 eV (9.8%), which passes the limit of 12% that was set beforehand, as do its trends."], "members": [{"member": "LaCl3", "ωB97M-V": 1.35, "PBE0-D3(BJ)": 1.46, "r²SCAN-D4": 1.49, "B2GP-PLYP-D3(BJ)": 1.47, "CCSD(T)": 1.49}, {"member": "LaCl2Br", "ωB97M-V": 1.41, "PBE0-D3(BJ)": 1.5, "r²SCAN-D4": 1.54, "B2GP-PLYP-D3(BJ)": 1.51, "CCSD(T)": 1.55}, {"member": "LaBr3", "ωB97M-V": 1.57, "PBE0-D3(BJ)": 1.65, "r²SCAN-D4": 1.7, "B2GP-PLYP-D3(BJ)": 1.65, "CCSD(T)": 1.71}], "agreement": {"margin": 0.05, "all methods": {"on_each_member's_sign": {"agree": 3, "disagree": 0}, "on_each_pair's_order": {"agree": 2, "disagree": 0, "too_close_to_tell": 1}}, "PBE0-D3(BJ) against ωB97M-V": {"on_each_member's_sign": {"agree": 3, "disagree": 0}, "on_each_pair's_order": {"agree": 2, "disagree": 0, "too_close_to_tell": 1}, "mean_difference": 0.0933, "mean_absolute_difference_as_percent_of_the_mean_size": 6.5, "mean_absolute_difference_in_changes_between_members_as_percent_of_their_mean_size": 13.6}, "r²SCAN-D4 against ωB97M-V": {"on_each_member's_sign": {"agree": 3, "disagree": 0}, "on_each_pair's_order": {"agree": 2, "disagree": 0, "too_close_to_tell": 1}, "mean_difference": 0.133, "mean_absolute_difference_as_percent_of_the_mean_size": 9.2, "mean_absolute_difference_in_changes_between_members_as_percent_of_their_mean_size": 4.5}, "B2GP-PLYP-D3(BJ) against ωB97M-V": {"on_each_member's_sign": {"agree": 3, "disagree": 0}, "on_each_pair's_order": {"agree": 2, "disagree": 0, "too_close_to_tell": 1}, "mean_difference": 0.1, "mean_absolute_difference_as_percent_of_the_mean_size": 6.9, "mean_absolute_difference_in_changes_between_members_as_percent_of_their_mean_size": 18.2}, "CCSD(T) against ωB97M-V": {"on_each_member's_sign": {"agree": 3, "disagree": 0}, "on_each_pair's_order": {"agree": 3, "disagree": 0}, "mean_difference": 0.14, "mean_absolute_difference_as_percent_of_the_mean_size": 9.7, "mean_absolute_difference_in_changes_between_members_as_percent_of_their_mean_size": 0.0}}}, {"quantity": "the peak of the total cross section for ionisation by electrons, in Å²", "methods_and_checks": ["The binary-encounter-Bethe (BEB) model, on PySCF's Hartree–Fock orbitals with its threshold moved to DFT's ionisation energy, or on G₀W₀'s levels from ωB97X-D3(BJ). Both have core potentials beyond Ne. On 1 measured peak cross section of a transition metal's compound, BEB on Hartree–Fock's levels is off by 0.30 Å² (2.0%), but that is too few to judge."], "members": [{"member": "LaCl3", "BEB on Hartree–Fock's levels": 14.4, "BEB on G₀W₀'s levels": 15.9}, {"member": "LaCl2Br", "BEB on Hartree–Fock's levels": 15.0, "BEB on G₀W₀'s levels": 16.8}, {"member": "LaBr3", "BEB on Hartree–Fock's levels": 17.2, "BEB on G₀W₀'s levels": 18.7}], "agreement": {"BEB on G₀W₀'s levels against BEB on Hartree–Fock's levels": {"on_each_member's_sign": {"agree": 3, "disagree": 0}, "on_each_pair's_order": {"agree": 3, "disagree": 0}, "mean_difference": 1.6, "mean_absolute_difference_as_percent_of_the_mean_size": 10.3, "mean_absolute_difference_in_changes_between_members_as_percent_of_their_mean_size": 10.7}}}, {"quantity": "the mean static electronic polarisability, in Å³", "methods_and_checks": ["ωB97M-V without its VV10 term, in PySCF, with all electrons in x2c-TZVPPall and diffuse functions. The polarisability is the electronic part alone, from the dipole in small static fields. The check that follows covers only the members that are marked as within it. On 16 measured polarisabilities (of hydrides, halides, three metallocenes and OsO4), ωB97M-V is off by a mean of 0.31 Å³ (3.6%), which passes the limit of 6% that was set beforehand, as do its trends."], "members": [{"member": "LaCl3", "ωB97M-V": 12.9}, {"member": "LaCl2Br", "ωB97M-V": 14.1}, {"member": "LaBr3", "ωB97M-V": 16.7}]}]}